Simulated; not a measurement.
{"formula": "BaLu2O4", "space_group": "Pnma", "property": "doping limits", "method": {"name": "r²SCAN supercells of the charged native defects, at one k-point, corrected for their size, and set against HSE06's band edges, with the energies of some that come near setting a limit from a larger supercell of 168 atoms", "program": "VASP 6.6.1, with our DFT code for the band edges and the permittivity, and pydefect 0.10.1 for the correction", "known_error": "Where two crystals' limits differed by 0.75 eV or more, the one with the lower value had reached the higher measured carrier density in 26 of 26 p-type pairs, mostly against three oxides, and 36 of 47 n-type ones, and in wide gaps the limits can be too hopeful by 0.7 eV or more."}, "notes": ["The limits are from vacancies of Ba, Lu and O; interstitial Ba, Lu and O; the antisites O on Ba, O on Lu, Ba on O, Lu on O, Lu on Ba and Ba on Lu. Of the sites of O, only three were calculated. Net charges are in brackets, with any spin. With its electrons paired, each is taken at its usual charges, or, if it has none, at growing charges of both signs, up to one that is too great for it, and beyond 4 only as far as its ions' full charges lead. Unpaired electrons are tried where one of those states has a level for them. A listed state needn't be the defect's stable one anywhere in the gap, and at a high charge may include carriers that the host traps beside it. The supercell has 84 atoms, and its images lie 10.1 Å apart. There, at one mean-value k-point, away from Γ, VASP relaxed 125 defect structures with PBEsol, and then, with r²SCAN, each defect's best at each charge that it held. A relaxation stops, often at its first step in the second functional, once it is predicted to gain under 4 meV more in the first or 8 meV in the second, and that gain is counted. One that runs out of steps may have up to 50 meV left. The size correction (after Kumagai and Oba) uses a static permittivity of 16.3 to 18.8 by axis.", "A limit is the Fermi level at which the first of these native defects costs nothing, and says nothing of whether a dopant dissolves or is shallow.", "The remaining notes are on the crystal's structure and ground state.", "The gap in r²SCAN is typically 20 to 30% too narrow, by our tests."], "caution": "Some of these results are doubtful; see the notes after them.", "structure": {"cell": {"a": 10.299, "b": 3.379, "c": 11.93}, "sites": [["Ba", "4c", 0.2463, 0.25, 0.1499], ["Lu", "4c", 0.0724, 0.25, 0.3897], ["Lu", "4c", 0.0782, 0.25, 0.8921], ["O", "4c", 0.07, 0.25, 0.5738], ["O", "4c", 0.2908, 0.25, 0.8461], ["O", "4c", 0.3866, 0.25, 0.5179], ["O", "4c", 0.4804, 0.25, 0.2825]], "relaxed_in": "r²SCAN", "starting_structure": "a calculated one from the Materials Project"}, "values": {"host_band_gap_eV": 4.69, "p_type_limit_above_valence_band_eV": 0.52, "n_type_limit_below_conduction_band_eV": 0.17, "growth_for_these_limits": "the best for each doping"}, "ground_state": {"method": "r²SCAN", "program": "our DFT code", "energy_above_hull_meV_per_atom": 0, "magnetic_order": "none"}, "notes_on_the_results": {"notes": ["Aligned by the mean electrostatic potential, HSE06's valence-band top lies 0.92 eV below r²SCAN's, and its conduction-band bottom 0.28 eV above r²SCAN's, whose gap is 3.50 eV with the supercell's settings. The chemical potentials are bounded by the crystal's competing phases, calculated in our DFT code with r²SCAN at 0 K, and by O₂ at 1000 K and 1 bar, with free energies from CODATA and the NIST-JANAF tables. Any lower form of its own formula is ignored.", "With r²SCAN, VASP also relaxed the defects that come within 0.2 eV of setting a limit in a larger supercell, of 168 atoms whose images lie 14.5 Å apart, and corrected them likewise. That changed their energies by −0.10 eV for the O vacancy (2+) and −0.20 eV for the Ba vacancy (2−). The results include those changes, while the structures and the other defects' energies are the first cell's. The first cell alone gave a p-type limit of 0.47 eV and an n-type limit of 0.07 eV. In our tests, doubling the cell once more moved such defects' pinning levels by 0.03 eV on average, either way, and by 0.16 at most.", "p-type limit: 0.52 eV, counted from the valence-band top into the gap. With the Fermi level there, the O vacancy (2+) costs nothing. This is in the growth that favours p-type doping most, with chemical potentials, counted from the elements at 0 K, of −4.63 eV for Ba, −8.00 eV for Lu and −1.10 eV for O, in equilibrium with O₂ gas at 1000 K and 1 bar and solid Lu₂O₃ from the Materials Project.", "In that growth, with the Fermi level at the valence-band top, the formation energies, in the order in which the donors would pin it, are −1.05 eV for the O vacancy (2+), −0.06 eV for Lu on Ba (+), 1.78 eV for Lu on O (5+), 1.79 eV for interstitial Lu (3+), 3.25 eV for Ba on O (4+), 4.12 eV for Lu on O (4+, spin 1/2), 1.93 eV for the O vacancy (+, spin 1/2), 6.48 eV for Ba on O (3+, spin 1/2), 7.40 eV for Lu on O (3+), 5.35 eV for interstitial Ba (2+), 10.14 eV for Ba on O (2+), 11.64 eV for Lu on O (2+, spin 1/2), 6.67 eV for O on Lu (+, spin 1), 14.16 eV for Ba on O (+, spin 1/2) and 15.74 eV for Lu on O (+). Around the O vacancy (2+), its 3 nearest Lu (at first 2.20 to 2.28 Å away) move about 0.25 Å outwards.", "n-type limit: 0.17 eV, counted from the conduction-band bottom into the gap. With the Fermi level there, the Ba vacancy (2−) costs nothing. This is in the growth that favours n-type doping most, with chemical potentials, counted from the elements at 0 K, of 0.00 eV for Ba, −1.05 eV for Lu and −5.73 eV for O, in equilibrium with elemental Ba and solid Lu₂O₃ from the Materials Project.", "In that growth, with the Fermi level at the conduction-band bottom, the formation energies, in the order in which the acceptors would pin it, are −0.35 eV for the Ba vacancy (2−), 1.49 eV for the Lu vacancy (3−), 2.56 eV for O on Ba (4−), 4.20 eV for O on Lu (5−), 2.10 eV for interstitial O (2−), 1.09 eV for Ba on Lu (−), 5.79 eV for O on Lu (4−, spin 1/2), 4.53 eV for O on Ba (3−, spin 1/2), 4.54 eV for the Lu vacancy (2−, spin 1/2), 8.13 eV for O on Lu (3−), 6.18 eV for O on Ba (2−), 4.27 eV for interstitial O (−, spin 1/2), 10.56 eV for O on Lu (2−, spin 1/2), 9.42 eV for Ba on O (−, spin 1/2), 10.75 eV for Lu on O (−) and 13.63 eV for O on Lu (−). Around the Ba vacancy (2−), its 8 nearest O (at first 2.68 to 2.91 Å away) move about 0.1 Å outwards.", "HSE06 often falls short in a gap this wide. DD-RSH-CAM, a hybrid whose exact exchange follows the crystal's screening in r²SCAN, puts the band edges 6.0 eV apart, by our DFT code and without spin–orbit coupling. In oxides that is often 0.5 eV or more too wide. With its edges in place of HSE06's, the same defects would give a p-type limit of 1.46 eV and an n-type limit of 0.57 eV. In our tests on four oxides and nitrides, published n-type limits lay within about 0.2 eV of DD-RSH-CAM's, and three p-type ones between the two hybrids'.", "O on Ba (2+), O on Ba (+), O on Lu (3+) and O on Lu (2+) are left out, since each doesn't hold that charge here, and takes electrons from the valence band or from distant atoms. Ba on O (2−), Lu on O (3−) and Lu on O (2−) are left out, since each doesn't hold that charge here, and gives electrons to the conduction band or to distant atoms. Whether a defect holds a charge was tested only in PBEsol or r²SCAN, so a state that is left out might be held with the Fermi level between r²SCAN's band edge and HSE06's. Both limits lie beyond r²SCAN's own band edges, so such a state could pin the Fermi level sooner. One of the runs for O on Ba (4−) gave no usable energy, so a cheaper form may have been missed. A hole or an electron in a wide orbital that is made of a band's own states is taken to move with that band's edge from r²SCAN to HSE06. The formation energies above include that change, which is 0.92 eV for O on Lu (+, spin 1) and 1.11 eV for Lu on O (−).", "The remaining notes are on the crystal's structure and ground state.", "Learned potentials relaxed some other structures of this formula and put them higher, and DFT didn't calculate them, so one may still be lower."]}, "run_times": {"this_property": ["Our DFT code, r²SCAN single point (28 atoms, 24 k-points): 40 s on 4 vCPUs (Intel Xeon Platinum 8259CL).", "Our DFT code, HSE06 single point with band energies (28 atoms, 12 k-points, bands at 3 k-points): 2.3 min on 16 vCPUs (AMD EPYC).", "Our DFT code, r²SCAN single point with band energies (28 atoms, 48 k-points, bands at 4 k-points): 24 s on 4 vCPUs (AMD EPYC 9R45).", "Our DFT code, r²SCAN DFPT Γ-point phonons, permittivity and Born charges with their ground state (28 atoms, 24 k-points, further k-points of its own for the field's response): 7 s on one H100 GPU.", "pydefect, finite-size charge corrections, 159 runs: 2 to 4 s each on 4 vCPUs, summing to 5.9 min.", "Our DFT code, r²SCAN DFPT permittivity and Born charges with their ground state (28 atoms, 24 k-points, further k-points of its own for the field's response): 2.8 min on 4 vCPUs (Intel Xeon 6975P-C).", "Our DFT code, RPA@r²SCAN dielectric matrix at one q-point with its ground state (28 atoms, 3 k-points, 1,732 empty bands, 150 eV screening cutoff): 54 s on 16 vCPUs (AMD EPYC).", "Our DFT code, DD-RSH-CAM single point (28 atoms, 12 k-points): 2.3 min on 16 vCPUs (AMD EPYC).", "Our DFT code, DD-RSH-CAM's screened stand-in single point with band energies (28 atoms, 12 k-points, bands at 3 k-points): 4.2 min on 16 vCPUs (AMD EPYC).", "Its runs, timed or not, include those on the perfect crystal, and any on an element, but not those behind its hull of competing phases."]}}